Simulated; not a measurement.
{"material": "amorphous As₁₁Se₈₉", "nominal_atomic_percent": {"As": 11.0, "Se": 89.0}, "how_its_cells_were_made": "A learned potential (a NEP) cooled 6 melts of about 100 atoms (starting temperature 1200 K) at 0.7 K/ps, under 0.3 GPa, and another, PET-MAD, annealed them. VASP, in r²SCAN+rVV10 without spin, then relaxed each glass's atoms and volume at 0 K. The melts were cooled under a load, which was chosen to bring six trial glasses near their measured densities. So fast a quench leaves more disorder than a real glass has, and the composition may really crystallise or unmix.", "cell": "Number 5 of 6. One cell's values scatter about the glass's.", "atoms_in_the_cell": {"As": 12, "Se": 91}, "structure": {"method": "A learned potential's quench, last relaxed in r²SCAN+rVV10 by our DFT code.", "cubic_cell_side_angstrom": 14.764, "positions_angstrom": {"As": [[5.49, 9.1, 9.98], [6.19, 1.02, 1.02], [11.27, 11.98, 12.53], [5.48, 9.81, 13.59], [1.98, 2.06, 9.49], [8.68, 4.17, 6.59], [10.57, 10.3, 5.65], [6.78, 7.4, 6.93], [8.87, 12.91, 10.12], [4.65, 3.04, 12.39], [3.53, 8.81, 7.22], [5.47, 13.06, 12.09]], "Se": [[9.01, 10.5, 14.71], [6.93, 7.89, 13.25], [3.04, 13.68, 2.19], [5.21, 12.7, 2.56], [1.0, 6.33, 8.97], [3.89, 3.62, 9.23], [10.06, 2.4, 0.14], [4.37, 13.91, 10.15], [12.33, 8.34, 11.28], [14.72, 10.01, 7.48], [14.46, 11.78, 8.92], [13.51, 5.66, 9.05], [7.03, 3.16, 0.21], [10.15, 2.14, 4.28], [11.49, 10.18, 3.43], [1.51, 10.85, 5.78], [4.81, 3.94, 14.61], [3.4, 5.77, 3.12], [13.51, 5.65, 2.7], [8.69, 1.85, 9.88], [2.24, 13.47, 11.12], [13.9, 3.04, 4.41], [13.32, 13.24, 12.64], [0.91, 13.09, 5.71], [10.3, 14.03, 11.61], [2.85, 13.3, 14.67], [1.46, 11.37, 14.43], [7.83, 14.7, 8.84], [6.68, 0.3, 12.62], [9.05, 4.23, 4.19], [4.09, 8.33, 0.13], [10.59, 2.55, 8.7], [4.75, 10.62, 8.28], [7.23, 0.93, 3.21], [14.57, 3.82, 14.72], [6.88, 6.17, 1.73], [8.62, 7.39, 5.35], [0.95, 3.02, 11.43], [8.22, 11.81, 3.11], [0.43, 2.74, 7.75], [12.43, 7.74, 9.01], [2.5, 1.76, 12.65], [7.73, 14.33, 14.63], [12.49, 1.86, 10.01], [13.54, 1.77, 14.21], [8.74, 9.72, 8.33], [10.33, 8.25, 2.64], [0.77, 7.7, 0.35], [6.96, 8.42, 2.45], [8.61, 5.03, 11.31], [7.19, 11.59, 11.18], [11.97, 1.45, 1.15], [4.86, 11.95, 4.73], [8.81, 8.55, 12.0], [2.24, 14.03, 7.45], [3.91, 0.41, 6.28], [14.11, 12.3, 14.69], [1.95, 3.14, 0.77], [10.27, 11.2, 9.15], [8.26, 11.09, 5.34], [5.68, 5.15, 3.46], [5.68, 13.63, 6.16], [12.01, 2.47, 5.68], [11.7, 12.45, 6.08], [2.29, 3.72, 3.05], [0.59, 6.94, 12.91], [13.88, 0.88, 8.42], [4.26, 7.26, 8.93], [10.85, 4.45, 11.59], [11.64, 5.52, 13.53], [8.91, 14.07, 2.93], [3.8, 4.9, 11.18], [5.02, 8.09, 5.46], [0.0, 0.0, 2.39], [13.92, 12.71, 3.17], [9.87, 6.25, 6.98], [8.66, 7.12, 10.13], [14.54, 8.88, 11.82], [10.2, 4.71, 0.47], [0.6, 7.45, 5.42], [10.58, 12.23, 0.07], [6.49, 4.96, 7.04], [3.91, 9.67, 11.77], [1.71, 5.85, 6.76], [11.83, 13.5, 4.02], [10.36, 8.61, 0.32], [13.37, 7.55, 1.29], [0.52, 1.15, 4.4], [13.26, 6.57, 4.84], [4.65, 8.98, 2.29], [1.51, 11.36, 10.45]]}}, "density": {"method": "The volume that VASP's r²SCAN+rVV10 gave after the learned potential's quench.", "known_error": "It was about 4% under the measured density in 32 chalcogenide glasses and films.", "g_per_cm3": 4.17}, "thermal_conductivity": {"method": "Calculated by the harmonic theory of Allen and Feldman, in r²SCAN+rVV10 without spin, by our plane-wave PAW DFT code. That relaxed the cell's atoms again at its volume, to 0.003 eV/Å, and found its force constants by perturbation theory, at 300 eV and Γ. They were interpolated to 4×4×4 wavevectors, with the long-ranged forces of the Born charges. A mode's diffusivity sums its couplings to the others by the heat flux, and we gave that sum's delta function a Gaussian's standard deviation of 0.34 meV, which is four spacings of the lower half of the modes. The modes have Bose–Einstein statistics, and the structure is frozen at every temperature. Anharmonicity, the long free paths of sound waves, any electrons' heat and a film's interfaces are left out.", "known_error": "It usually reads low, and it failed its check on changes. For about 35 chalcogenide glasses and films at room temperature, it gave a median of about 0.75 of the measured value, and 0.6 to 1.15 for eight in ten. Most bulk selenides read about 0.7, as did Ge₂Sb₂Te₅, the best-measured film, while one laboratory's films and two Te-rich glasses mostly read high. It followed the changes among bulk Ge–Ga–Se glasses, but among like tellurides it did worse than assuming none. Other temperatures are unchecked, and many such glasses soften or crystallise below 600 K.", "at_300_k_w_per_m_k": 0.145, "along_x_y_and_z_at_300_k_w_per_m_k": [0.146, 0.106, 0.183], "by_temperature_w_per_m_k": {"100 K": 0.131, "150 K": 0.139, "200 K": 0.142, "250 K": 0.144, "300 K": 0.145, "400 K": 0.146, "500 K": 0.147, "600 K": 0.147}}, "dielectric_response": {"method": "Perturbation theory in r²SCAN+rVV10 by our DFT code, on one shifted k-point, with the ions' part from the harmonic modes at Γ. One soft mode can dominate that part in a cell.", "known_error": "These weren't checked against measurements, and defect levels in a quenched cell's gap can inflate them. In 99 chalcogenide cells the electronic constant was a median 6% above that of a method in VASP, and the static one 9%. In this cell, the program warned that the k-points may be too few for this response.", "electronic_dielectric_constant": 7.43, "static_dielectric_constant": 9.25, "mean_born_charges_e": {"As": 1.69, "Se": -0.22}}, "run_times": ["r²SCAN+rVV10 relaxation, perturbation theory with a field and Allen–Feldman sums in our DFT code (103 atoms): 3,499 s on 16 vCPUs (AMD EPYC)."]}